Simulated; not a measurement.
{"step": "PH2* → PH* + H*", "face": "NiAl(110)", "about": "Part of a network of reactions for the thermal atomic layer deposition of NiAl on itself. The slab was cut from the crystal at rev-vdW-DF2's lattice (a = 2.881 Å), and is 6.2 Å thick, with its lowest 50% of atoms held and Al and Ni outermost. In rev-vdW-DF2 it had the lowest surface energy of 8 endings of 5 low-index faces that aren't polar, each in its smallest cell, at chemical potentials midway between those of the film's equilibria with its two neighbouring solids. In rev-vdW-DF2's tests of this slab with Cl, CO and an adatom, a finer k-mesh than the energies' moved an energy of adsorption by up to 0.02 eV (1.2%), a wider cell (where the site was the same) by 0.01 eV (1.1%), and more held layers by 0.04 eV (2.9%), where the percentages are of those energies' mean size.", "method": "Plane-wave PAW DFT in our DFT code. rev-vdW-DF2 made the structures and vibrations, from starts that learned potentials proposed, and r²SCAN+rVV10, optB88-vdW and RPBE are single points on those structures. optB88-vdW is close kin to rev-vdW-DF2, so their agreement shows little, and RPBE has no dispersion, so it binds large fragments too weakly. A star marks what is adsorbed. Each fragment is alone in its cell on a clean face, where a film that grows is crowded and rough. Energies are electronic, with no zero-point energy unless they say so. The slab is Al32Ni32, with its lowest 32 atoms held, in a cell of 0.94 nm² by 22.5 Å, with a dipole correction. Its k-mesh is 2×2 shifted for structures and 3×3 for energies, which are extrapolated from a Gaussian smearing of 0.2 eV. Each energy had a search for lower electronic states. rev-vdW-DF2's also tested for a magnet, and the other methods have spin only where it found one. Wavenumbers are with the slab held still, so by the reduced mass the stretch of a bond to one of its atoms is too low, by up to about half where that atom is much the lighter. Reactants and products are each at their lowest found, and apart, from runs that aren't among those timed here. Atoms count as bonded within 1.22 times the sum of their covalent radii plus 0.1 Å, and hollows of different stacking aren't told apart.", "search": "The learned potential PET-MAD began 18 scans and 40 guesses with the bonds half made, and refined the lowest, which it also tried at 24 other places. Another learned potential climbed from 32 copies of the lowest tops. DFT tried 3 of the lowest paths, and a lower one may exist. Moves between sites and conformers are taken to be faster than the step. One calculator jumped between all these structures, which is the likely cause of any warning on its trajectory's energy.", "known_errors": ["Against 15 barriers of small molecules on Ru, Rh, Ir and NiAl, derived from measurements (three are those of functionals that match molecular beams, one of them RPBE), the mean absolute error was 0.41 eV (46% of the mean size) in rev-vdW-DF2, 0.50 (55%) in r²SCAN+rVV10, 0.35 (39%) in optB88-vdW and 0.16 (18%) in RPBE. On average rev-vdW-DF2 put the 7 from the gas 0.56 eV (77%) too low, the 5 splittings on the surface 0.29 eV (31%) too low and the 3 recombinations 0.28 eV (22%) too high. In rev-vdW-DF2, 29 differences between them of over 0.2 eV (0.87 on average) were 58% off, and 86% had the right sign. So rev-vdW-DF2 missed our pass mark (0.2 eV and 25%, with differences under 50% off and 85% right in sign). RPBE met it. Trends between faces are barely tested. No measured case had a halogen, a precursor or a large ligand, or was on Mo or a silicide.", "A random 162 steps were searched again on PET-MAD alone, about three times as hard and from another seed. In rev-vdW-DF2 its top was over 0.1 eV lower (about 14% of a typical barrier) in 24, and that much higher in 11. Only 10 of the lower ones were converged saddles that lead to the products, and those were at most 0.5 eV lower.", "As a test of the program alone, VASP made r²SCAN+rVV10 single points on the same structures for 1099 steps of smaller fragments without spin. Its barriers differed from our DFT code's by a mean 0.004 eV (0.6% of their mean size), and by at most 0.03."], "outcome": "The top is a saddle that was converged on DFT's forces, with a negative curvature along its mode. DFT relaxations from its two sides gave the structures before and after it. Those could stop at 0.05 eV/Å, so either may be a shelf and no true minimum.", "top_above_the_reactants_eV": {"rev-vdW-DF2": 0.26, "r²SCAN+rVV10": 0.29, "optB88-vdW": 0.3, "RPBE": 0.33, "range": "0.07 eV, 24% of their mean size (0.04 eV without RPBE)"}, "reaction_energy_eV": {"rev-vdW-DF2": -0.56, "r²SCAN+rVV10": -0.68, "optB88-vdW": -0.53, "RPBE": -0.42, "range": "0.26 eV, 47% of their mean size (0.15 eV without RPBE)", "signs": "agree"}, "rates": {"about": "By transition-state theory, at kT/h over the highest in free energy of the top and the two sides, with no tunnelling, diffusion or count of equivalent paths. Where two fragments meet, a constant is per site, and is to be multiplied by both coverages. The adsorbate's atoms vibrate harmonically on a rigid slab, with imaginary modes and those under 50 cm⁻¹ raised to that, which understates the entropy of what is loosely bound.", "°C": [200, 300, 400], "forward": {"rev-vdW-DF2_zero_point_change_to_the_top_eV": -0.1, "rev-vdW-DF2_prefactor_over_the_top_at_300_°C_per_s": "9.0e+12", "log10_rate_constant_per_s": {"rev-vdW-DF2": [11.3, 11.6, 11.9], "r²SCAN+rVV10": [10.9, 11.3, 11.6], "optB88-vdW": [10.9, 11.3, 11.6], "RPBE": [10.5, 11.0, 11.3], "range": [0.8, 0.6, 0.6], "range_without_RPBE": [0.4, 0.3, 0.3]}}, "backward": {"rev-vdW-DF2_zero_point_change_to_the_top_eV": -0.04, "rev-vdW-DF2_prefactor_over_the_top_at_300_°C_per_s": "1.7e+13", "log10_rate_constant_per_s": {"rev-vdW-DF2": [4.9, 6.4, 7.5], "r²SCAN+rVV10": [3.4, 5.1, 6.4], "optB88-vdW": [4.8, 6.3, 7.4], "RPBE": [5.6, 7.0, 8.0], "range": [2.2, 1.9, 1.6], "range_without_RPBE": [1.5, 1.3, 1.1]}}}, "in_rev-vdW-DF2": {"apart": {"PH2*": "P to 2 Al and 2 Ni", "H*": "H to 1 Al and 2 Ni", "PH*": "P to 2 Al and 2 Ni"}, "along_the_path": {"before": {"eV_against_the_top_on_the_structures_mesh": -0.17, "parting_P1–H2_Å": 1.54, "bonded": "P to 1 Al and 2 Ni; H to 1 Ni"}, "top": {"eV_against_the_top_on_the_structures_mesh": 0.0, "parting_P1–H2_Å": 2.02, "bonded": "P to 2 Al and 2 Ni; H to 1 Ni"}, "after": {"eV_against_the_top_on_the_structures_mesh": -0.84, "parting_P1–H2_Å": 3.16, "bonded": "P to 2 Al and 2 Ni; H to 1 Al and 2 Ni"}}, "at_the_top": {"bonds_to_the_slab_Å": {"P1–Ni(s)": [2.23, 2.32], "P1–Al(s)": [2.57, 2.92], "H2–Ni(s)": [1.52]}, "own_bonds_Å": {"P1–H3": 1.48}, "bader_charge_e": -0.63, "bader_charges_e": {"P1": -0.01, "H2": -0.16, "H3": -0.46}, "work_function_eV": {"clean": 4.89, "with_it": 4.82}, "d_band_centre_of_the_bonded_atoms_when_clean_eV": -1.53, "largest_move_of_a_slab_atom_Å": 0.19, "wavenumbers_cm-1": "559i 152 198 271 337 557 679 1750 1914", "structure_Å": "P1 0.00 0.00 1.68; H2 -0.95 -1.75 1.37; H3 1.09 -0.95 2.00; Al(s) -1.98 1.29 -0.04; Al(s) 1.52 -1.15 -0.04; Ni(s) 0.56 1.22 -0.10; Ni(s) -1.12 -1.13 0.00"}}, "run_times": ["a search for a fragment's poses with the learned potential PET-MAD (67 atoms): 84 s on 16 vCPUs (AMD EPYC).", "a search for a step's saddles with the learned potential PET-MAD (67 atoms): 356 s on 16 vCPUs (AMD EPYC).", "rev-vdW-DF2 search for a saddle and its ends in our DFT code, with the learned potential PET-MAD choosing the steps, 2 runs (67 atoms): 371 to 470 s each on 16 vCPUs (AMD EPYC).", "rev-vdW-DF2 relaxation of a slab in our DFT code (64 atoms): 23 s on 16 vCPUs (AMD EPYC).", "rev-vdW-DF2 single point on a slab in our DFT code, with a search for lower electronic states, 3 runs (64 to 67 atoms): 11 to 219 s each on 16 vCPUs (AMD EPYC).", "r²SCAN+rVV10 single point on a slab in our DFT code, with a search for lower electronic states, 2 runs (64 to 67 atoms): 71 to 149 s each on 16 vCPUs (AMD EPYC).", "optB88-vdW single point on a slab in our DFT code, with a search for lower electronic states, 2 runs (64 to 67 atoms): 18 to 40 s each on 16 vCPUs (AMD EPYC).", "RPBE single point on a slab in our DFT code, with a search for lower electronic states, 2 runs (64 to 67 atoms): 17 to 31 s each on 16 vCPUs (AMD EPYC).", "searches for saddles and their ends with a learned potential, and not DFT (67 atoms): 16 s on one shared H100.", "rev-vdW-DF2 force constants of an adsorbate by finite differences in our DFT code (67 atoms): 211 s on 16 vCPUs (AMD EPYC)."]}